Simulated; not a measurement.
{"formula": "BaSrPd2", "space_group": "Amm2", "property": "orbital make-up of the electronic states", "method": {"name": "r²SCAN, with Löwdin's projections of the states", "program": "our DFT code", "known_error": "In our tests on 61 crystals, our DFT code and VASP agreed within 0.05 eV on a centre and 1 point on a share nine times in ten, but another choice of orbitals often changes a share by 10 to 60% of itself, and typically moves a centre by 0.1 eV, or by 0.3 for an early metal's d and 0.7 for a metal's p."}, "notes": ["Our DFT code projects the states on free atoms' orbitals, made orthogonal by Löwdin's method, and our own script averages over energy, so counts and shares are approximate.", "A shell's centre is the mean energy of the middle 80% of its filled states, over all its element's atoms, and its marks are the means around their 10% and 90% points. Its count includes its share of the bonds, so a formally empty shell has one too.", "Energies are from the Fermi level, and states are counted down to −12 eV, or −17 for Ba 5p. A shell may have gaps between its marks, so its centre is a mean and needn't be a level. Weight in a distant band can pull a mark far out, and the centre too.", "Densities of states are of both spins, and are converged to about 5%, except beside narrow peaks and in dips. Those at the Fermi level are averaged over about 0.1 eV, so beside a steep edge they take in its tail.", "The rest of the states lies in shells that aren't named, such as most elements' outer s, or in no orbital, as between the atoms. Most metals' empty p shells aren't projected on, so their neighbours' counts and shares take in part of that weight.", "The empty d shells of Ba and Sr are projected on for the shares, and not for the counts.", "The d shells of Ba and Sr are wide enough to take in part of the neighbours' states, so their weight at the Fermi level can be too high.", "These states are calculated without spin–orbit coupling, which would split Ba 5p."], "values": {"filled_shells": {"Ba 5p": {"electrons_per_atom": 6.0, "centre_eV": -13.52, "lower_mark_eV": -13.6, "upper_mark_eV": -13.4}, "Pd 4d": {"electrons_per_atom": 9.7, "centre_eV": -2.35, "lower_mark_eV": -3.1, "upper_mark_eV": -1.5}}, "states_at_the_fermi_level_per_eV_per_atom": 0.14, "mean_states_per_eV_per_atom_in_ranges_from_the_fermi_level": {"−1.5 to 0 eV": 0.67, "−0.3 to 0 eV": 0.31, "0 to 0.3 eV": 0.15, "0 to 1.5 eV": 0.47}, "shares_at_the_fermi_level_percent": {"Ba 5d": 25, "Sr 4d": 20, "Pd 4d": 20, "the rest": 35}, "states_at_the_fermi_level_per_eV_per_atom_of_its_element": {"Ba 5d": 0.14, "Sr 4d": 0.11, "Pd 4d": 0.054}}, "structure": {"cell": {"a": 4.592, "b": 4.332, "c": 11.619}, "sites": [["Ba", "2a", 0, 0, 0], ["Sr", "2b", 0.5, 0, 0.276], ["Pd", "2a", 0, 0, 0.7133], ["Pd", "2b", 0.5, 0, 0.5736]], "relaxed_in": "r²SCAN", "starting_structure": "a calculated one from the Alexandria database"}, "ground_state": {"method": "r²SCAN", "program": "our DFT code", "energy_above_hull_meV_per_atom": 12, "magnetic_order": "none"}, "notes_on_the_results": {"notes": ["Within 1.5 eV of the Fermi level the density of states, per eV and atom and averaged over about 0.1 eV, is highest (1.49) at −1.40 eV. Within 1.5 eV of the Fermi level it is lowest (0.071) at +0.05 eV."]}, "run_times": {"this_property": ["Our DFT code, r²SCAN single point with density of states, 2 runs (4 atoms, 648 k-points, 3,584-point k-mesh for the density of states): 30 s each on 16 vCPUs (AMD EPYC).", "Of these, the runs added for the analysis of the shells (methods run: r²SCAN) used 8.0 vCPU-minutes.", "Of these, the runs added for the analysis of the Fermi level (methods run: r²SCAN) used 8.0 vCPU-minutes.", "A calculation may also rest on runs that weren't added for it."]}}